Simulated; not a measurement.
{"what": "The least recoil energy that knocks AlF₃ off a surface, as in sputtering and in the ion step of plasma atomic layer etching", "surface": "fluorinated α-Al₂O₃(1-102), with 8.2 terminal F and 8.2 bridging F per nm²", "kick": "It's given to the group AlF₃, led by its Al, with ligands that it shared with its neighbours, along the outward normal. All its atoms get the same velocity, whereas a real collision usually hits one. Of a recoil of the Al alone, only 32% would be the motion of the group as a whole, so its threshold could be quite different.", "series": "Other records change the material, its ending, the modifier, its coverage, the kicked atoms or the angle.", "method": "Born–Oppenheimer molecular dynamics in plane-wave PAW DFT, with r²SCAN in VASP, a cutoff of 400 eV and no dipole correction. It has Γ alone, Gaussian smearing of 0.08 eV, whose free energy it follows, and the PAW files Al, F and O.", "search": "The kicked atoms are given one common velocity, and the rest start still, at 0 K. Velocity Verlet moves them on VASP's forces, with no thermostat and a time step that keeps each move under about 0.1 Å. As bonds stretch, the electrons are solved again from spin-polarised starts, and a lower state is taken. A trial near the threshold then goes back to about where that state became the lower. The energy that it still gains is added to the outward motion of the kicked atoms and their ligands. A trial ends once the leading atom has turned back, or has come clear, with whatever it carries, by 2.5 Å more than the covalent radii's sum and at least 4 Å, or by 0.8 Å less once it's over the whole slab and pulled by under 0.2 eV/Å. One that does neither in 1.6 ps or 700 steps, or that nears the slab's next image, counts as not leaving. One that is clear counts as leaving if it has energy to spare. That is its kinetic energy along the normal, less the binding that remains and the numerical drift of the total energy, of which a hot molecule, or one with atoms that weren't kicked, is charged only its rise's share. The binding comes from the slab and the fragment calculated apart, each neutral and as it stands. Kicks are tried until one that takes it off and one that doesn't lie within 6%. That assumes that a stronger kick never does less, which can fail where the atom runs into others or can take them with it. Where that seemed likely, a weaker kick was tried too.", "limits": "This is one site and one direction, and counts only the first flight. What leaves is taken to be neutral, and the electrons stay in their lowest state that was found. Their total spin is free to change, which a real flight may be too quick for, and would then cost more. There are no vibrations, which would spread the threshold, and no spin–orbit coupling, which would lower it for a heavy open-shell atom. It isn't the ion energy at which sputtering begins, since an ion passes on only part of its energy, and that has to be turned outwards.", "check_against_measurements": "Three thresholds in r²SCAN were checked against electron-beam damage. A threshold's largest part is the energy to free an atom, which was checked by 24 elements' cohesive energies, without zero-point or spin–orbit terms. In r²SCAN those are a mean of 0.36 eV (6%) off, and the differences between elements 0.51 eV (25%), of which 94% have the right sign. The three thresholds meet the marks that were set beforehand, and those differences miss theirs, of 20%. Neither check has a surface of this sort, so it's unchecked.", "slab": "Al₆₀F₄₀O₇₀, over 122 Å². The slab was cut from the bulk crystal, with 3 layers of five planes, of which the lowest is held. Some of the top layer's O were each exchanged for two F, at places that were sought with the learned potential PET-MAD and ranked in r²SCAN+rVV10. Its back has the same ending, which is held too. A search found a rearranged form of the unmodified surface that r²SCAN+rVV10 puts 1.62 eV a cell lower, which wasn't used. Its lattice is r²SCAN+rVV10's, from our DFT code. Its free atoms were relaxed in r²SCAN in VASP, to a largest force of 0.03 eV/Å.", "threshold_in_r²SCAN": {"eV": 9.58, "between_eV": [9.433, 9.952], "found": "where the spare energy vanishes, by interpolation", "the_Al_leaves_just_above_it_as": "AlF₃", "ratio_to_the_frozen_removal_energy": 0.84}, "the_kicked_atoms": {"about": "In r²SCAN, before the kick. Bonds are judged by distance, up to 1.25 times the covalent radii's sum, but none is counted between a compound's cations, and only one for an H on a non-metal. Bader's charges scatter by about 0.1 e between like atoms.", "kicked_mass_Da": 84.0, "depth_of_the_Al_under_the_highest_atom_Å": 1.57, "bonds_to_the_rest_Å": {"Al–O": [1.87, 1.91, 2.17], "F–Al": [1.86, 1.94, 1.94, 2.04]}, "bonds_within_the_group_Å": {"Al–F": [1.63, 1.86, 2.04]}, "Bader_charges_e": {"the_kicked_Al": 2.52, "the_whole_group": -0.09, "mean_of_the_atoms_that_hold_it": {"Al": 2.51, "O": -1.66}}, "the_slab's_gap_on_these_k_points_eV": 6.21}, "frozen_removal_energy": {"about": "The energy to take the kicked atoms far away with every atom frozen, theirs and the slab's, as single points on the r²SCAN structure. The slab and the free atoms are each neutral, and each the lowest that a few starting spins led to. The other methods start from r²SCAN's electronic states, and only rVV10 has long-range dispersion. Nothing relaxes, so it's more than a desorption energy.", "eV": {"r²SCAN": 11.35, "r²SCAN+rVV10": 11.79, "PBEsol": 10.5, "RPBE": 8.68, "HSE06": 10.85}, "the_methods": "agree that it costs energy", "spread_eV": 3.11, "spread_%_of_r²SCAN's": 27.4, "moments_in_r²SCAN_μB": {"free AlF₃": 0, "the slab that is left": 0.0}}, "trials_in_r²SCAN": [{"kick_eV": 9.433, "outcome": "AlF₃ comes clear, but would fall back", "after_fs": 306, "steps_calculated": 119, "highest_rise_of_the_group's_centre_Å": 4.26, "binding_that_remains_eV": 0.08, "spare_eV": -0.09, "drift_of_the_total_energy_%_of_the_kick": 3.7}, {"kick_eV": 9.952, "outcome": "AlF₃ leaves", "after_fs": 266, "steps_calculated": 109, "highest_rise_of_the_group's_centre_Å": 4.69, "binding_that_remains_eV": 0.05, "spare_eV": 0.22, "drift_of_the_total_energy_%_of_the_kick": 3.2}, {"kick_eV": 10.83, "outcome": "AlF₃ leaves", "after_fs": 211, "steps_calculated": 96, "highest_rise_of_the_group's_centre_Å": 4.89, "kinetic_energy_along_the_normal_eV": 1.2, "binding_that_remains_eV": 0.08, "spare_eV": 1.04, "drift_of_the_total_energy_%_of_the_kick": 1.3}, {"kick_eV": 16.19, "outcome": "AlF₃ leaves", "after_fs": 103, "steps_calculated": 67, "highest_rise_of_the_group's_centre_Å": 4.42, "kinetic_energy_along_the_normal_eV": 5.82, "binding_that_remains_eV": 0.06, "spare_eV": 5.66, "drift_of_the_total_energy_%_of_the_kick": 0.8}], "the_slowest_flight_that_left": {"about": "In r²SCAN, after the kick of 9.952 eV. The rise, the kinetic energy and the pull are along the normal, for the centre of mass of the kicked atoms with any ligands that hung on them, less any that have broken away. Their moment is that within the PAW spheres, which hold only part of it.", "columns": ["fs", "rise_Å", "kinetic_energy_eV", "the_cell's_potential_energy_eV", "pull_back_eV_per_Å", "moment_μB"], "rows": [[12.6, 0.57, 7.61, 2.12, 6.26, 0.0], [24.73, 1.03, 4.87, 3.81, 5.36, 0.0], [42.53, 1.55, 2.89, 4.43, 2.42, 0.0], [62.77, 2.02, 1.96, 6.01, 1.87, 0.0], [89.35, 2.52, 1.2, 6.11, 1.05, 0.0], [121.43, 3.01, 0.91, 7.03, 0.43, 0.0], [159.21, 3.53, 0.72, 6.56, 0.52, 0.0], [201.02, 4.02, 0.53, 6.48, 0.27, 0.0], [248.85, 4.51, 0.43, 5.95, 0.16, 0.0]], "hardest_pull_eV_per_Å": 6.26, "at_a_rise_of_Å": 0.74, "as_AlF₃_comes_clear": {"angle_from_the_normal_deg": 23, "kinetic_energy_of_its_sideways_motion_eV": 0.08, "kinetic_energy_of_its_rotation_and_vibration_eV": 1.15, "kinetic_energy_of_the_slab_eV": 1.97, "largest_move_of_an_atom_of_the_slab_Å": 1.47}}, "tests_of_the_method": {"The frozen removal energy in r²SCAN on a shifted 2×2 mesh": {"eV": 11.34, "difference_eV": -0.01, "difference_%": -0.1}}, "structure": {"about": "In Å, with atoms counted from 0.", "cell": [[10.798, 0.0, 0.0], [0.674, 11.272, 0.0], [0.0, 0.0, 25.8]], "symbols": ["F", "F", "F", "F", "F", "F", "F", "F", "F", "F", "F", "F", "F", "F", "F", "F", "F", "F", "F", "F", "Al", "Al", "Al", "Al", "Al", "Al", "Al", "Al", "Al", "Al", "O", "O", "O", "O", "O", "O", "O", "O", "O", "O", "Al", "Al", "Al", "Al", "Al", "Al", "Al", "Al", "Al", "Al", "O", "O", "O", "O", "O", "O", "O", "O", "O", "O", "O", "O", "O", "O", "O", "O", "O", "O", "O", "O", "Al", "Al", "Al", "Al", "Al", "Al", "Al", "Al", "Al", "Al", "O", "O", "O", "O", "O", "O", "O", "O", "O", "O", "Al", "Al", "Al", "Al", "Al", "Al", "Al", "Al", "Al", "Al", "O", "O", "O", "O", "O", "O", "O", "O", "O", "O", "O", "O", "O", "O", "O", "O", "O", "O", "O", "O", "Al", "Al", "Al", "Al", "Al", "Al", "Al", "Al", "Al", "Al", "O", "O", "O", "O", "O", "O", "O", "O", "O", "O", "Al", "Al", "Al", "Al", "Al", "Al", "Al", "Al", "Al", "Al", "F", "F", "F", "F", "F", "F", "F", "F", "F", "F", "F", "F", "F", "F", "F", "F", "F", "F", "F", "F"], "positions": [[8.85, 0.266, 2.0], [7.095, 7.029, 2.0], [2.911, 9.284, 2.001], [9.453, 8.667, 2.001], [7.024, 4.159, 2.001], [0.482, 4.775, 2.001], [5.269, 10.922, 2.001], [0.411, 1.904, 2.001], [4.666, 2.52, 2.001], [2.84, 6.413, 2.001], [0.738, 9.731, 3.452], [8.594, 2.59, 3.452], [9.107, 5.222, 3.452], [11.023, 7.099, 3.452], [6.838, 9.353, 3.452], [4.922, 7.477, 3.452], [6.678, 0.714, 3.452], [1.98, 0.335, 3.452], [2.493, 2.968, 3.452], [4.409, 4.844, 3.452], [8.525, 0.551, 3.565], [6.77, 7.314, 3.565], [2.585, 9.569, 3.565], [9.871, 8.552, 3.565], [7.442, 4.043, 3.566], [10.954, 5.06, 3.566], [5.686, 10.806, 3.566], [4.34, 2.805, 3.566], [0.829, 1.789, 3.566], [3.258, 6.297, 3.566], [10.214, 0.896, 4.395], [8.458, 7.659, 4.395], [9.231, 10.152, 4.395], [4.273, 9.914, 4.395], [1.844, 5.405, 4.395], [6.802, 5.643, 4.395], [2.617, 7.898, 4.395], [6.029, 3.15, 4.395], [4.372, 1.134, 4.395], [10.986, 3.389, 4.395], [9.479, 2.585, 5.176], [11.045, 10.468, 5.176], [7.724, 9.348, 5.176], [5.294, 4.839, 5.176], [8.616, 5.959, 5.176], [6.187, 1.45, 5.176], [4.431, 8.213, 5.176], [1.11, 7.094, 5.176], [2.002, 3.704, 5.176], [2.865, 0.33, 5.176], [1.796, 1.802, 5.488], [10.84, 8.565, 5.488], [4.226, 6.311, 5.488], [10.433, 5.876, 5.489], [6.655, 10.82, 5.489], [8.41, 4.057, 5.489], [3.819, 3.622, 5.489], [6.248, 8.13, 5.489], [8.004, 1.367, 5.489], [2.063, 10.385, 5.489], [1.723, 6.666, 6.85], [10.092, 2.158, 6.85], [10.35, 10.745, 6.85], [8.337, 8.922, 6.85], [5.908, 4.413, 6.85], [4.152, 11.176, 6.851], [3.736, 8.49, 6.85], [5.493, 1.727, 6.85], [1.308, 3.98, 6.85], [7.922, 6.235, 6.85], [2.651, 9.948, 7.192], [11.021, 5.439, 7.192], [1.108, 2.052, 7.192], [7.722, 4.308, 7.192], [4.407, 3.185, 7.192], [8.592, 0.932, 7.191], [5.967, 11.071, 7.192], [10.152, 8.817, 7.192], [6.837, 7.694, 7.192], [3.538, 6.562, 7.192], [9.529, 4.603, 7.912], [1.159, 9.112, 7.911], [7.1, 0.094, 7.911], [2.915, 2.347, 7.911], [5.344, 6.857, 7.911], [1.231, 0.346, 7.911], [7.845, 2.602, 7.912], [6.089, 9.364, 7.911], [3.66, 4.856, 7.911], [10.274, 7.111, 7.912], [11.211, 10.783, 8.633], [1.28, 7.406, 8.633], [6.354, 1.764, 8.633], [8.783, 6.273, 8.632], [9.649, 2.897, 8.633], [5.465, 5.152, 8.632], [2.169, 4.017, 8.632], [7.894, 9.661, 8.632], [3.036, 0.642, 8.633], [4.598, 8.527, 8.633], [1.083, 5.477, 8.975], [7.696, 7.731, 8.975], [5.267, 3.222, 8.975], [7.28, 5.046, 8.976], [9.709, 9.555, 8.975], [3.511, 9.985, 8.975], [9.451, 0.969, 8.975], [0.666, 2.791, 8.975], [3.096, 7.3, 8.975], [4.851, 0.536, 8.976], [5.186, 8.093, 10.335], [6.941, 1.33, 10.336], [1.002, 10.348, 10.334], [9.372, 5.839, 10.336], [7.208, 9.913, 10.335], [4.778, 5.403, 10.335], [2.756, 3.584, 10.335], [2.349, 0.895, 10.336], [8.963, 3.149, 10.336], [0.594, 7.658, 10.337], [0.39, 5.754, 10.651], [1.28, 2.365, 10.651], [10.324, 9.131, 10.652], [7.895, 4.62, 10.652], [4.572, 3.502, 10.651], [7.002, 8.009, 10.651], [8.757, 1.246, 10.653], [5.465, 0.111, 10.653], [2.818, 10.264, 10.651], [3.709, 6.875, 10.652], [2.201, 6.069, 11.439], [8.816, 8.324, 11.439], [7.161, 6.307, 11.439], [10.571, 1.559, 11.437], [0.545, 4.052, 11.438], [6.385, 3.816, 11.438], [9.588, 10.816, 11.438], [4.631, 10.577, 11.438], [4.73, 1.799, 11.441], [2.975, 8.561, 11.438], [9.933, 3.156, 12.273], [8.177, 9.921, 12.271], [1.562, 7.667, 12.271], [8.847, 6.653, 12.27], [2.228, 4.397, 12.274], [5.748, 5.413, 12.271], [11.274, 11.161, 12.273], [3.317, 0.902, 12.272], [6.415, 2.145, 12.273], [4.66, 8.905, 12.271], [8.791, 4.62, 12.374], [11.221, 9.135, 12.374], [6.51, 8.753, 12.369], [8.265, 1.991, 12.373], [10.696, 6.504, 12.372], [6.359, 0.111, 12.374], [4.606, 6.876, 12.373], [2.174, 2.365, 12.375], [4.077, 4.248, 12.373], [2.327, 11.007, 12.373], [10.356, 3.026, 13.84], [8.524, 6.926, 13.844], [1.975, 7.56, 13.843], [8.588, 9.803, 13.843], [1.893, 4.684, 13.842], [3.726, 0.78, 13.844], [6.153, 5.295, 13.845], [10.276, 0.183, 13.842], [6.105, 2.434, 13.846], [4.346, 9.183, 13.845]], "held_atoms": [0, 1, 2, 3, 4, 5, 6, 7, 8, 9, 10, 11, 12, 13, 14, 15, 16, 17, 18, 19, 20, 21, 22, 23, 24, 25, 26, 27, 28, 29, 30, 31, 32, 33, 34, 35, 36, 37, 38, 39, 40, 41, 42, 43, 44, 45, 46, 47, 48, 49, 50, 51, 52, 53, 54, 55, 56, 57, 58, 59], "kicked_atoms": [140, 160, 150, 153], "direction_of_the_kick": [0, 0, 1], "moves_of_over_0.2_Å_by_the_end_of_the_trial_at_9.952_eV": {"Al 121": [-0.2, 0.18, 0.11], "Al 140": [-1.06, -0.37, 5.24], "Al 143": [0.15, 0.02, -0.21], "F 150": [1.14, -1.88, 6.33], "F 153": [0.75, 1.19, 3.52], "F 154": [0.09, 0.25, -0.03], "F 160": [-3.39, 0.02, 3.44], "F 161": [0.28, -1.33, -0.55], "F 162": [0.23, 0.1, 0.04], "F 163": [-0.16, -0.19, -0.07], "F 164": [0.1, 0.21, 0.08], "F 165": [0.18, 0.14, -0.18], "F 166": [-0.21, 0.02, 0.1], "F 167": [-0.16, -0.11, -0.05], "F 168": [0.75, -0.14, -0.16]}}, "run_times": ["r²SCAN relaxation in VASP (170 atoms): 444 s on 32 vCPUs (Intel Xeon).", "single point in VASP (r²SCAN), 8 runs (166 to 170 atoms): 101 to 635 s each on 32 vCPUs (AMD EPYC, Intel Xeon).", "single points of a free atom or molecule in VASP, in several spin states (r²SCAN), 5 runs (4 atoms): 53 to 68 s each on 16 vCPUs (AMD EPYC, Intel Xeon).", "a leg of a r²SCAN trajectory in VASP, 8 runs (170 atoms): 1,538 to 4,588 s each on 32 vCPUs (AMD EPYC, Intel Xeon).", "single points in VASP (r²SCAN, r²SCAN+rVV10, PBEsol, RPBE), 2 runs (166 to 170 atoms): 149 to 224 s each on 32 vCPUs (AMD EPYC, Intel Xeon).", "single points of a free atom or molecule in VASP, in several spin states (r²SCAN, r²SCAN+rVV10, PBEsol, RPBE) (4 atoms): 111 s on 16 vCPUs (AMD EPYC).", "r²SCAN single point in VASP, with Bader's charges by critic2 (170 atoms): 130 s on 32 vCPUs (AMD EPYC).", "single points in VASP (r²SCAN, HSE06), 2 runs (166 to 170 atoms): 933 to 964 s each on 32 vCPUs (AMD EPYC).", "single points of a free atom or molecule in VASP, in several spin states (r²SCAN, HSE06) (4 atoms): 129 s on 16 vCPUs (AMD EPYC)."]}